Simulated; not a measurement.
{"formula": "Ca3SeS2", "space_group": "P-3m1", "property": "point defect", "of": {"defect": "Se vacancy"}, "method": {"name": "DD-RSH-CAM supercell at one k-point, with the atoms held where r²SCAN left them after a search in PBEsol, and corrected for its size", "program": "VASP 6.6.1, with our DFT code for the band gap and the permittivities, and pydefect 0.10.1 for the correction", "known_error": "Seven anion vacancies' levels were 0.2 eV from measured ones on average."}, "notes": ["Charges from +2 to 0 were calculated, in a supercell of 54 atoms whose images lie 12.2 Å apart. There, at one mean-value k-point, away from Γ, VASP relaxed seven defect structures with PBEsol, and then, with r²SCAN, the best at each charge that the defect held. A relaxation stops, often at its first step in the second functional, once it is predicted to gain under 4 meV more in the first or 8 meV in the second, and that gain is counted. One that runs out of steps may have up to 50 meV left. The size correction (after Kumagai and Oba) uses a static permittivity of 10.9 to 11.0 by axis.", "The remaining notes are on the crystal's structure and ground state.", "The gap in r²SCAN is typically 20 to 30% too narrow, by our tests."], "caution": "Some of these results are doubtful; see the notes after them.", "structure": {"cell": {"a": 4.083, "c": 10.008}, "sites": [["Ca", "1a", 0, 0, 0], ["Ca", "2d", "1/3", "2/3", 0.3255], ["Se", "1b", 0, 0, 0.5], ["S", "2d", "1/3", "2/3", 0.8372]], "relaxed_in": "r²SCAN", "starting_structure": "a calculated one from the Open Quantum Materials Database"}, "values": {"host_band_gap_eV": 3.84, "stable_charges": [2, 1, 0], "further_charges_may_be_stable": true, "transition_levels": [{"charges": "+2/+1", "above_valence_band_eV": 1.98, "below_conduction_band_eV": 1.86}, {"charges": "+1/0", "above_valence_band_eV": 2.99, "below_conduction_band_eV": 0.85}]}, "ground_state": {"method": "r²SCAN", "program": "our DFT code", "energy_above_hull_meV_per_atom": 7, "magnetic_order": "none"}, "notes_on_the_results": {"notes": ["VASP then ran DD-RSH-CAM on three of the defect's structures and on the perfect cell, with the atoms held. Those are the states that were stable in r²SCAN or might become so, and the hybrid hasn't tested any other charge. The valence-band top is the perfect cell's highest level, moved by r²SCAN's step from its k-point to the true top, and the gap of 3.8 eV is DD-RSH-CAM's by our DFT code. DD-RSH-CAM's share of exact exchange falls from 100% at short range to 21% at long range, which is the inverse of the crystal's electronic permittivity, and is half way between at 0.4 Å.", "As the Fermi level rises through the gap, the defect's charge goes from +2 to +1, then 0. (+2/+1) lies 1.98 eV above the valence-band top and 1.86 eV below the conduction-band bottom. (+1/0) lies 2.99 eV above the valence-band top and 0.85 eV below the conduction-band bottom. No negative state was found to be stable in the gap.", "Counting from the valence-band top, the study from r²SCAN's energies, in HSE06's gap of 3.1 eV, has (+2/+1) at 1.52 eV; (+1/0) at 2.58 eV. That puts (+2/+1) 1.59 eV and (+1/0) 0.53 eV below HSE06's conduction-band bottom.", "At a charge of +2, its 6 nearest Ca (at first 2.93 Å away) move about 0.2 Å outwards. At a charge of +1, with one unpaired electron and 62% of the atoms' spin on six Ca, its 6 nearest Ca (at first 2.93 Å away) move about 0.05 Å outwards. At a charge of 0, its 6 nearest Ca (at first 2.93 Å away) move about 0.05 Å inwards.", "No run was made at a negative charge, since the search stops where PBEsol shows no level of the defect's own for more electrons, so such a state isn't ruled out."]}, "run_times": {"this_property": ["Our DFT code, r²SCAN DFPT permittivity and Born charges with their ground state (6 atoms, 72 k-points, further k-points of its own for the field's response): 34 s on 4 vCPUs (AMD EPYC).", "Our DFT code, RPA@r²SCAN dielectric matrix at one q-point with its ground state (6 atoms, 4 k-points, 1,297 empty bands, 150 eV screening cutoff): 10 s on 16 vCPUs (AMD EPYC).", "Our DFT code, DD-RSH-CAM single point (6 atoms, 72 k-points): 19 s on 16 vCPUs (AMD EPYC).", "Our DFT code, r²SCAN single point (6 atoms, 72 k-points): 5 s on 4 vCPUs (Intel Xeon).", "Our DFT code, HSE06 single point (6 atoms, 72 k-points): 17 s on 16 vCPUs (AMD EPYC).", "Our DFT code, r²SCAN single point with band energies (6 atoms, 144 k-points, bands at 4 k-points): 5 s on 4 vCPUs (Intel Xeon).", "Our DFT code, r²SCAN DFPT Γ-point phonons, permittivity and Born charges with their ground state (6 atoms, 72 k-points, further k-points of its own for the field's response): 41 s on 4 vCPUs (Intel Xeon).", "pydefect, finite-size charge corrections, 8 runs: 2 to 3 s each on 4 vCPUs, summing to 22 s.", "Its runs, timed or not, include those on the perfect crystal, and the semilocal search for the defect's structures."]}}